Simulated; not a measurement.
{"formula": "EuRhSi3", "space_group": "I4mm", "property": "orbital make-up of the electronic states", "method": {"name": "r²SCAN, with Löwdin's projections of the states", "program": "our DFT code", "known_error": "In our tests on 61 crystals, our DFT code and VASP agreed within 0.05 eV on a centre and 1 point on a share nine times in ten, but another choice of orbitals often changes a share by 10 to 60% of itself, and typically moves a centre by 0.1 eV, or by 0.3 for an early metal's d and 0.7 for a metal's p."}, "notes": ["Our DFT code projects the states on free atoms' orbitals, made orthogonal by Löwdin's method, and our own script averages over energy, so counts and shares are approximate.", "A shell's centre is the mean energy of the middle 80% of its filled states, over all its element's atoms, and its marks are the means around their 10% and 90% points. Its count includes its share of the bonds, so a formally empty shell has one too.", "Energies are from the Fermi level, and states are counted down to −12 eV, or −17 for Eu 5d and Si 3p. A shell may have gaps between its marks, so its centre is a mean and needn't be a level. Weight in a distant band can pull a mark far out, and the centre too.", "Densities of states are of both spins, and are converged to about 5%, except beside narrow peaks and in dips. Those at the Fermi level are averaged over about 0.1 eV, so beside a steep edge they take in its tail.", "The rest of the states lies in shells that aren't named, such as most elements' outer s, or in no orbital, as between the atoms. Most metals' empty p shells aren't projected on, so their neighbours' counts and shares take in part of that weight.", "The d shell of Eu is wide enough to take in part of the neighbours' states, so its weight in the filled states and at the Fermi level can be too high.", "These states are calculated without spin–orbit coupling, which would split Eu 4f.", "The remaining notes are on the crystal's structure and ground state.", "r²SCAN puts Eu's filled 4f levels too high, which narrows the gap of a compound of divalent Eu or closes it, and its volume can be 5% too small. It also binds trivalent Eu too weakly, by about 0.6 eV for each Eu atom beyond its usual error, in our test against measurement.", "r²SCAN can choose the wrong magnetic order in a metal."], "values": {"filled_shells": {"Eu 5d": {"electrons_per_atom": 2.0, "centre_eV": -3.58, "lower_mark_eV": -9.3, "upper_mark_eV": -0.6}, "Eu 4f": {"electrons_per_atom": 6.7, "centre_eV": -0.4, "lower_mark_eV": -0.7, "upper_mark_eV": -0.2}, "Rh 4d": {"electrons_per_atom": 8.4, "centre_eV": -3.43, "lower_mark_eV": -5.5, "upper_mark_eV": -1.5}, "Si 3p": {"electrons_per_atom": 2.6, "centre_eV": -3.76, "lower_mark_eV": -8.3, "upper_mark_eV": -0.9}}, "states_at_the_fermi_level_per_eV_per_atom": 0.44, "mean_states_per_eV_per_atom_in_ranges_from_the_fermi_level": {"−1.5 to 0 eV": 1.31, "−0.3 to 0 eV": 1.25, "0 to 0.3 eV": 0.36, "0 to 1.5 eV": 0.3}, "shares_at_the_fermi_level_percent": {"Eu 4f": 43, "Si 3p": 24, "Rh 4d": 11, "Eu 5d": 10, "the rest": 12}, "states_at_the_fermi_level_per_eV_per_atom_of_its_element": {"Eu 5d": 0.22, "Eu 4f": 0.94, "Rh 4d": 0.23, "Si 3p": 0.18}}, "structure": {"cell": {"a": 4.2, "c": 9.883}, "sites": [["Eu", "2a", 0, 0, 0], ["Rh", "2a", 0, 0, 0.347], ["Si", "2a", 0, 0, 0.5869], ["Si", "4b", 0, 0.5, 0.2382]], "relaxed_in": "r²SCAN", "starting_structure": "a calculated one from the Materials Project"}, "ground_state": {"method": "r²SCAN", "program": "our DFT code", "energy_above_hull_meV_per_atom": 0, "magnetic_order": "antiferromagnetic"}, "notes_on_the_results": {"notes": ["Within 1.5 eV of the Fermi level the density of states, per eV and atom and averaged over about 0.1 eV, is highest (3.92) at −0.40 eV. It stays above half of that from −0.58 to −0.23 eV. Within 1.5 eV of the Fermi level it is lowest (0.25) at +1.45 eV."]}, "run_times": {"this_property": ["Our DFT code, r²SCAN single point with density of states (10 atoms, 324 k-points, 1,792-point k-mesh for the density of states, spin-polarised): 53 s on 16 vCPUs (AMD EPYC)."]}}